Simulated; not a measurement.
{"formula": "Na2LaScTe4", "space_group": "P2/m", "property": "electric field gradients and quadrupole couplings", "method": {"name": "r²SCAN+rVV10", "program": "dft", "known_error": "In our tests on 74 crystals, 83 quadrupole couplings of various elements lay typically 10% from the measured ones, and within 25% four times in five, though small ones can be far off."}, "notes": ["The gradients are for atoms at rest. Vzz is the tensor's principal value of largest size. A coupling is the size of eQVzz/h, for the isotope's tabulated quadrupole moment Q (Stone, IAEA, INDC(NDS)-0833, 2021). A site's number counts its element's sites in the structure's order.", "Spin–orbit coupling is left out, which can move the gradients at and beside Te. In our tests it moved some heavy elements' by next to nothing, and Bi's in Bi₂Se₃ by over half.", "The remaining notes are on the crystal's structure and ground state.", "The gap in r²SCAN+rVV10 is typically 20 to 30% too narrow, by our tests.", "With spin–orbit coupling a gap in r²SCAN+rVV10 is usually too narrow, so it needn't be nearer the real one than the gap without."], "caution": "Some of these results are doubtful; see the notes after them.", "values": {"sites": {"Na1": {"Vzz_1e21_V_per_m2": -0.061, "asymmetry": 0.3, "Vzz_axis": "at 43° to its shortest bond (to Te)", "isotope": "23Na", "quadrupole_coupling_size_MHz": 0.154, "highest_NQR_line_MHz": 0.078}, "Na2": {"Vzz_1e21_V_per_m2": -0.087, "asymmetry": 0.72, "Vzz_axis": "at 44° to its shortest bond (to Te)", "isotope": "23Na", "quadrupole_coupling_size_MHz": 0.219, "highest_NQR_line_MHz": 0.118}, "La": {"Vzz_1e21_V_per_m2": -1.99, "asymmetry": 0.89, "isotope": "139La", "quadrupole_coupling_size_MHz": 9.91, "highest_NQR_line_MHz": 1.94}, "Sc": {"Vzz_1e21_V_per_m2": -0.47, "asymmetry": 0.9, "isotope": "45Sc", "quadrupole_coupling_size_MHz": 2.49, "highest_NQR_line_MHz": 0.486}, "Te1": {"Vzz_1e21_V_per_m2": 10.5, "asymmetry": 0.27}, "Te2": {"Vzz_1e21_V_per_m2": -11.1, "asymmetry": 0.36}}}, "structure": {"cell": {"a": 7.679, "b": 4.417, "c": 7.837, "beta": 108.94}, "sites": [["Na", "1a", 0, 0, 0], ["Na", "1e", 0.5, 0.5, 0], ["La", "1f", 0, 0.5, 0.5], ["Sc", "1g", 0.5, 0, 0.5], ["Te", "2m", 0.2674, 0, 0.7392], ["Te", "2n", 0.2765, 0.5, 0.2723]], "relaxed_in": "r²SCAN+rVV10", "starting_structure": "a calculated one from the Alexandria database"}, "ground_state": {"method": "r²SCAN+rVV10", "program": "dft", "energy_above_hull_meV_per_atom": 29, "magnetic_order": "none"}, "notes_on_the_results": {"notes": ["Where the asymmetry is near 1, Vzz's sign and axis say little."]}, "run_times": {"this_property": ["r²SCAN+rVV10 single point with electric field gradients (8 atoms, 144 k-points): 31 s on 4 vCPUs (Intel Xeon)."]}}